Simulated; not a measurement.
{"formula": "NiIr6Ga5", "space_group": "Immm", "property": "relaxed structure and formation energy", "method": {"name": "r²SCAN", "program": "our DFT code", "known_error": "On magnetic metals in our tests, it missed measured formation enthalpies by 0.08 eV per atom and volumes by 2% on average. Its competing phases and elements may have used any of our builds. Put on one zero, their energies agreed within 0.13 meV per atom in nine of ten, but about one magnetic run in fifty ended in another state."}, "notes": ["A learned potential took the relaxation's first steps, and DFT finished it. No distortion of lower symmetry was looked for, except any that an order of spins or orbitals brings, so the crystal may be unstable against one.", "The values with spin–orbit coupling rest on a further run, with no atom moved and the spins started along c. All the others leave it out. In our tests on six compounds, our DFT code and VASP differed by 0.01 eV per atom on average in the coupling's effect on the formation energy.", "The hull is built from a list of measured and predicted phases of these elements, in the same method. Most of those were relaxed by a learned potential and then loosely by DFT, which in a few left the potential's cell as it was.", "In our tests the cohesive energies of 22 transition metals missed by 0.4 eV per atom on average, and a compound carries its elements' errors in proportion.", "The states at the Fermi level are averaged over about 0.1 eV.", "A label such as Ir1 counts that element's sites, in the structure's order.", "The formation energy is relative to ferromagnetic fcc Ni, fcc Ir and α-Ga.", "Our list of phases has no other structure of this formula, so none was compared.", "r²SCAN can give a metal moments that are too large, or that the real one lacks, and can choose the wrong order."], "values": {"formation_energy_eV_per_atom": -0.382, "energy_above_hull_meV_per_atom": 0, "cohesive_energy_eV_per_atom": 5.51, "band_gap_eV": 0.0, "states_at_fermi_level_per_eV_per_atom": 0.31, "unenhanced_sommerfeld_coefficient_mJ_per_K2_per_mol_of_atoms": 0.73, "density_g_per_cm3": 15.87, "volume_Å3_per_atom": 13.61, "magnetic_order": "ferromagnetic", "kind_of_order_is_decided_in_this_method": true, "net_moment_μB_per_formula_unit": 1.64, "formation_energy_with_spin_orbit_eV_per_atom": -0.357, "band_gap_with_spin_orbit_eV": 0.0, "states_at_fermi_level_with_spin_orbit_per_eV_per_atom": 0.27, "dimensions_of_bonding": 3, "is_polar": false, "nearest_neighbours_Å": {"Ir–Ga": 2.57, "Ni–Ir": 2.61}, "neighbours": {"Ni": "8 Ir (4 at 2.61 and 4 at 2.62 Å) and 6 Ga (4 at 2.97 and 2 at 3.01 Å)", "Ir1": "6 Ga (2 at 2.57, 2 at 2.60 and 2 at 2.61 Å), 2 Ni at 2.61 Å and 6 Ir (1 at 2.99, 4 at 3.02 and 1 at 3.03 Å)", "Ir2": "7 Ga (3 at 2.60, 3 at 2.61 and 1 at 2.63 Å), 1 Ni at 2.62 Å and 6 Ir at 2.98 to 3.03 Å", "Ga1": "8 Ir (4 at 2.60 and 4 at 2.61 Å), 2 Ni at 3.01 Å and 4 Ga at 3.01 Å", "Ga2": "8 Ir (6 at 2.60 and 2 at 2.61 Å) and 6 Ga (4 at 3.01 and 2 at 3.04 Å)", "Ga3": "8 Ir (2 at 2.57, 4 at 2.61 and 2 at 2.63 Å), 2 Ni at 2.97 Å and 4 Ga (2 at 3.01 and 2 at 3.04 Å)"}, "lowest_mixture_of_other_formulas": [{"formula": "IrGa", "space_group": "C2/m", "share_of_atoms": 0.778, "formation_energy_eV_per_atom": -0.441, "structure_is_by_analogy": true}, {"formula": "Ni3Ga", "space_group": "Pm-3m", "share_of_atoms": 0.111, "formation_energy_eV_per_atom": -0.278, "structure_is_from": "the Materials Project"}, {"formula": "Ir", "share_of_atoms": 0.111}], "energy_above_that_mixture_meV_per_atom": -8}, "structure": {"cell": {"a": 4.255, "b": 6.013, "c": 12.765}, "sites": [["Ni", "2a", 0, 0, 0], ["Ir", "4h", 0, 0.2485, 0.5], ["Ir", "8l", 0, 0.252, 0.1676], ["Ga", "2d", 0.5, 0, 0.5], ["Ga", "4i", 0, 0, 0.3328], ["Ga", "4j", 0.5, 0, 0.1625]], "relaxed_in": "r²SCAN", "before_relaxation": {"source": "a calculated one from the Alexandria database", "space_group": "Immm", "cell": {"a": 4.291, "b": 6.074, "c": 12.91}, "sites": [["Ni", "2a", 0, 0, 0], ["Ir", "4h", 0, 0.2483, 0.5], ["Ir", "8l", 0, 0.2503, 0.1675], ["Ga", "2d", 0.5, 0, 0.5], ["Ga", "4i", 0, 0, 0.333], ["Ga", "4j", 0.5, 0, 0.1616]]}}, "notes_on_the_results": {"notes": ["The IrGa in the mixture lies 11 meV per atom below a measured form, which is in space group Pm-3m (COD 1523837).", "The relaxed crystal is itself among the listed phases, one from Alexandria."]}, "run_times": {"relaxation_and_ground_state": ["The learned potential PET-OMat, first guess at the structure, which DFT may not use (12 atoms): 11 s on 4 vCPUs (AMD EPYC).", "Our DFT code, r²SCAN single point, 3 runs (12 atoms): from 12 s (243 k-points, light settings) to 31 s (243 k-points, spin-polarised, light settings) on 4 vCPUs (AMD EPYC), summing to 59 s.", "Our DFT code, r²SCAN single point, 14 runs (spin-polarised): from 9 s (12 atoms, 432 k-points, light settings) to 3.0 min (48 atoms, 144 k-points) on 16 vCPUs (AMD EPYC), summing to 11 min.", "Our DFT code, r²SCAN relaxation, 3 runs (spin-polarised): from 27 s (12 atoms, 240 k-points, 6 steps) to 80 s (48 atoms, 60 k-points, 4 steps) on 16 vCPUs (AMD EPYC), summing to 2.6 min.", "Our DFT code, r²SCAN single point with band energies (12 atoms, 576 k-points, bands at 210 k-points, spin-polarised): 40 s on 16 vCPUs (AMD EPYC).", "Our DFT code, r²SCAN single point with density of states (12 atoms, 135 k-points, 1,080-point k-mesh for the density of states, spin-polarised): 27 s on 16 vCPUs (AMD EPYC).", "Our DFT code, r²SCAN+SOC single point with density of states (12 atoms, 135 k-points, 1,080-point k-mesh for the density of states): 70 s on 16 vCPUs (AMD EPYC).", "Together these used 4.4 vCPU-hours."]}}